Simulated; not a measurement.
{"formula": "Na2SrOsCl8", "space_group": "P2/m", "property": "orbital make-up of the electronic states", "method": {"name": "r²SCAN+rVV10, with Löwdin's projections of the states", "program": "our DFT code", "known_error": "In our tests on 61 crystals, our DFT code and VASP agreed within 0.05 eV on a centre and 1 point on a share nine times in ten, but another choice of orbitals often changes a share by 10 to 60% of itself, and typically moves a centre by 0.1 eV, or by 0.3 for an early metal's d and 0.7 for a metal's p."}, "notes": ["Our DFT code projects the states on free atoms' orbitals, made orthogonal by Löwdin's method, and our own script averages over energy, so counts and shares are approximate.", "A shell's centre is the mean energy of the middle 80% of its filled states, over all its element's atoms, and its marks are the means around their 10% and 90% points. Its count includes its share of the bonds, so a formally empty shell has one too.", "Energies are from the valence-band top, and states are counted down to −12 eV, or −17 for Cl 3p. A shell may have gaps between its marks, so its centre is a mean and needn't be a level. Weight in a distant band can pull a mark far out, and the centre too.", "The shares of the highest filled and the lowest empty state are means over any states that are degenerate with them. Those within 0.3 eV can differ, since a flatter band nearby can outweigh that state.", "The rest of the states lies in shells that aren't named, such as most elements' outer s, or in no orbital, as between the atoms. Most metals' empty p shells aren't projected on, so their neighbours' counts and shares take in part of that weight.", "The empty d shell of Sr is projected on for the shares, and not for the counts.", "The d shell of Sr is wide enough to take in part of the neighbours' states, so its weight in the filled states can be too high.", "These states are calculated without spin–orbit coupling, which would split Os 5d.", "The remaining notes are on the crystal's structure and ground state.", "Without a U, the gap in r²SCAN+rVV10 of a compound with moments on an open d shell can be several times too narrow.", "With spin–orbit coupling a gap in r²SCAN+rVV10 is usually too narrow, so it needn't be nearer the real one than the gap without.", "The magnetic orders were compared without spin–orbit coupling, which is strong on Os, and can change which is lowest.", "r²SCAN+rVV10 can choose the wrong magnetic order, or give one to a crystal that really has none."], "caution": "The crystal's structure or ground state is in some doubt; see the notes after the results.", "structure": {"cell": {"a": 6.162, "b": 8.193, "c": 6.221, "beta": 90.14}, "sites": [["Na", "2i", 0, 0.2496, 0], ["Sr", "1g", 0.5, 0, 0.5], ["Os", "1h", 0.5, 0.5, 0.5], ["Cl", "2m", 0.2325, 0, 0.855], ["Cl", "2n", 0.2893, 0.5, 0.8066], ["Cl", "4o", 0.2732, 0.2973, 0.3511]], "relaxed_in": "r²SCAN+rVV10", "starting_structure": "a calculated one from the Alexandria database"}, "values": {"filled_shells": {"Os 5d": {"electrons_per_atom": 6.0, "centre_eV": -3.32, "lower_mark_eV": -5.4, "upper_mark_eV": -0.2}, "Cl 3p": {"electrons_per_atom": 5.5, "centre_eV": -2.66, "lower_mark_eV": -4.9, "upper_mark_eV": -1.2}}, "shares_within_0.3_eV_of_the_valence_band_top_percent": {"Os 5d": 67, "Cl 3p": 30, "the rest": 3}, "shares_within_0.3_eV_of_the_conduction_band_bottom_percent": {"Os 5d": 68, "Cl 3p": 29, "the rest": 2}, "shares_of_the_highest_filled_state_percent": {"Os 5d": 65, "Cl 3p": 32, "the rest": 2}, "shares_of_the_lowest_empty_state_percent": {"Os 5d": 70, "Cl 3p": 27, "the rest": 3}}, "ground_state": {"method": "r²SCAN+rVV10", "program": "our DFT code", "energy_above_hull_meV_per_atom": 84, "magnetic_order": "antiferromagnetic"}, "notes_on_the_results": {"notes": ["The remaining notes are on the crystal's structure and ground state.", "By the formula's charges, its Os has four 5d electrons, and in an octahedron spin–orbit coupling usually leaves such an ion with no moment (J = 0). So the real crystal may well have no moments on Os, and no order of them. In our tests K₂OsBr₆ and Ba₂YIrO₆ kept their moments even with the coupling, though both are really non-magnetic (Warzanowski et al., doi:10.1103/PhysRevB.108.125120, 2023; and Hammerath et al., arXiv:1707.06027, 2017)."]}, "run_times": {"this_property": ["Our DFT code, r²SCAN+rVV10 single point with density of states, 2 runs (24 atoms, 4×4×4 k-mesh, 7×7×7 k-mesh for the density of states, spin-polarised): 2.5 to 3.0 min each on 16 vCPUs (Intel Xeon).", "Of these, the runs added for the analysis of the shells (methods run: r²SCAN+rVV10) used 48 vCPU-minutes.", "Of these, the runs added for the analysis of the band edges (methods run: r²SCAN+rVV10) used 40 vCPU-minutes.", "A calculation may also rest on runs that weren't added for it."]}}